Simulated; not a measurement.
{"formula": "In3Sn2GeTe6", "space_group": "C2/m", "property": "Mössbauer parameters", "of": {"nucleus": "119Sn"}, "method": {"name": "r²SCAN+rVV10", "program": "dft", "known_error": "In our tests its isomer shifts missed 27 measured ones by 0.12 mm/s on average, and its splittings were typically a quarter off, and too large for tin(II)."}, "notes": ["The parameters are for atoms at rest. Velocities are for the γ ray of 23.87 keV. The splitting has the sign of eQVzz, for the excited level's tabulated quadrupole moment Q of −132 mb (Stone, IAEA, INDC(NDS)-0833, 2021).", "The isomer shift is against CaSnO₃ or SnO₂, from the density at the nucleus by a straight line that is fitted to the measured shifts of 27 sites. How well it ranks similar crystals hasn't been tested.", "Spin–orbit coupling is left out, which can move the gradients at and beside In, Sn and Te. In our tests it moved some heavy elements' by next to nothing, and Bi's in Bi₂Se₃ by over half."], "caution": "Some of these results are doubtful; see the notes after them.", "structure": {"cell": {"a": 19.123, "b": 4.366, "c": 8.789, "beta": 103.54}, "sites": [["In", "2a", 0, 0, 0], ["In", "4i", 0.3323, 0, 0.6665], ["Sn", "4i", 0.3354, 0, 0.1698], ["Ge", "2c", 0, 0, 0.5], ["Te", "4i", 0.1631, 0, 0.5784], ["Te", "4i", 0.1669, 0, 0.0856], ["Te", "4i", 0.498, 0, 0.7389]], "relaxed_in": "r²SCAN+rVV10", "starting_structure": "a calculated one from the Alexandria database"}, "values": {"sites": {"Sn": {"isomer_shift_mm_per_s": 3.3, "quadrupole_splitting_mm_per_s": 0.05}}}, "ground_state": {"method": "r²SCAN+rVV10", "program": "dft", "energy_above_hull_meV_per_atom": 70, "magnetic_order": "none"}, "notes_on_the_results": {"notes": ["At Sn, a coarser mesh of k-points changes the quadrupole splitting by 0.03 mm/s.", "So its gradient, in 10²¹ V/m², isn't given as a value: Vzz = −0.61 at 48° to its shortest bond (to Te) and η = 0.25.", "By Löwdin's projections, Sn's valence shell holds 1.83 s and 2.03 p electrons, of which the p orbital along the axis of Vzz holds 0.67 electrons, and the two across it 0.68 each on average. These counts move charge from anions to cations, so they compare only between sites with like neighbours, and to about 0.03 electron. In our tests an imbalance of under 0.2 electron followed the gradient poorly. In a few test crystals an s electron was worth about +3.6 mm/s of shift, and a p electron −0.4."]}, "run_times": {"this_property": ["r²SCAN+rVV10 single point with electric field gradients, 2 runs (12 atoms): 18 s (288 k-points) and 29 s (600 k-points) on 16 vCPUs (AMD EPYC).", "r²SCAN+rVV10 single point (12 atoms, 288 k-points): 28 s on 16 vCPUs (AMD EPYC).", "Together these used 20 vCPU-minutes."]}}